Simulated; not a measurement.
{"formula": "Sr5Zn2", "space_group": "C2/c", "property": "Bader charges", "method": {"name": "r²SCAN, with Bader's analysis of the density", "program": "our DFT code", "known_error": "In our tests on over 100 crystals, our DFT code's and VASP's mean charges of an element differed by 0.01 e in the median, and by about 0.3 e at most, in perchlorates, where our DFT code's match a calculation with all the electrons."}, "notes": ["Sites are numbered by element in the order of the structure's list, and are given only where an element's atoms differ by 0.05 e or more.", "A Bader charge is not an oxidation state: in a salt it's usually smaller, and in an alloy it also counts how the atoms share the space.", "Our own script averages the atoms' charges, and gives any maximum of the density on a bond between two like atoms of a non-metal or metalloid to those atoms.", "The remaining notes are on the crystal's structure and ground state.", "r²SCAN can give a metal moments that are too large, or that the real one lacks, and can choose the wrong order."], "caution": "Some of these results are doubtful; see the notes after them.", "values": {"mean_charges_e": null}, "structure": {"cell": {"a": 18.84, "b": 7.526, "c": 8.336, "beta": 97.64}, "sites": [["Sr", "4e", 0, 0.0753, 0.25], ["Sr", "8f", 0.0916, 0.3977, 0.9207], ["Sr", "8f", 0.2168, 0.0823, 0.3113], ["Zn", "8f", 0.1115, 0.2026, 0.5794]], "relaxed_in": "r²SCAN", "starting_structure": "a calculated one from the Alexandria database"}, "ground_state": {"method": "r²SCAN", "program": "our DFT code", "energy_above_hull_meV_per_atom": 23, "magnetic_order": "ferromagnetic", "kind_of_order_is_decided_in_this_method": false}, "notes_on_the_results": {"notes": ["A run for this analysis departs from the ground state's: a moment differs by 0.19 μB. So one of the two isn't converged, or they are in different states. For that reason its figures, which follow, don't count as the crystal's values.", "Bader charges, in e, as each element's mean: Sr +1.01 and Zn −2.53.", "Where an element's atoms differ, their charges by site are: Sr1 +1.10, Sr2 +1.02 and Sr3 +0.95.", "The atoms' regions have mean volumes, in Å³, of: Sr 31.7 and Zn 67.2.", "The remaining notes are on the crystal's structure and ground state.", "The magnetic order is undecided, since a rougher run with opposed spins, which are slight within the atomic spheres, ended near or below parallel spins and wasn't followed up."]}, "run_times": {"this_property": ["Our DFT code, r²SCAN single point with Bader charges, 2 runs (14 atoms, 162 k-points, spin-polarised): 5.0 to 16 min each on 16 vCPUs (AMD EPYC)."]}}